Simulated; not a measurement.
{"formula": "Ca2LaAl9", "space_group": "R-3m", "property": "Bader charges", "method": {"name": "r²SCAN, with Bader's analysis of the density", "program": "our DFT code", "known_error": "In our tests on over 100 crystals, our DFT code's and VASP's mean charges of an element differed by 0.01 e in the median, and by about 0.3 e at most, in perchlorates, where our DFT code's match a calculation with all the electrons."}, "notes": ["Sites are numbered by element in the order of the structure's list, and are given only where an element's atoms differ by 0.05 e or more.", "A Bader charge is not an oxidation state: in a salt it's usually smaller, and in an alloy it also counts how the atoms share the space.", "Our own script averages the atoms' charges, and gives any maximum of the density on a bond between two like atoms of a non-metal or metalloid to those atoms.", "Electrons between the atoms, as in an electride, count as an atom's unless the density has a maximum there."], "values": {"mean_charges_e": {"Ca": 1.27, "La": 1.23, "Al": -0.42}, "charges_of_unlike_sites_e": {"Al1": -0.57, "Al2": -0.47, "Al3": -0.38}, "mean_basin_volumes_Å3": {"Ca": 14.6, "La": 23.9, "Al": 21.4}}, "structure": {"cell": {"a": 5.648, "c": 26.685}, "sites": [["Ca", "6c", 0, 0, 0.142], ["La", "3a", 0, 0, 0], ["Al", "3b", 0, 0, 0.5], ["Al", "6c", 0, 0, 0.3354], ["Al", "18h", 0.1643, 0.8357, 0.2513]], "relaxed_in": "r²SCAN", "starting_structure": "a calculated one from the Alexandria database"}, "ground_state": {"method": "r²SCAN", "program": "our DFT code", "energy_above_hull_meV_per_atom": 0, "magnetic_order": "none"}, "run_times": {"this_property": ["Our DFT code, r²SCAN single point with Bader charges (12 atoms, 392 k-points): 27 s on 4 vCPUs (AMD EPYC)."]}}